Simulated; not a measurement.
{"formula": "UNi2Ru", "space_group": "P4/mmm", "property": "plasma frequency and Fermi velocity", "method": {"name": "r²SCAN", "program": "The DFT code and BoltzTraP2 26.3.1", "known_error": "In our tests on 28 metals, its plasma frequencies missed the measured ones by 13% in the median and were mostly too high, most of all in the magnets Fe and FeSn, at 1.7 and 2.6 times the measured."}, "notes": ["BoltzTraP2 interpolated the bands from 765 irreducible k-points. The sums over the Fermi surface are at 300 K, without spin–orbit coupling. The plasma frequency is Drude's, unscreened. All electrons are taken to have one mean free path λ, which isn't calculated. Correlations that make electrons heavier are left out.", "In reality an actinide's 5f bands are much changed by spin–orbit coupling and by correlation, which are left out, so these figures are only a rough guide wherever those bands reach the Fermi level.", "The remaining notes are on the crystal's structure and ground state.", "DFT can miss strong correlation in the 5f bands of uranium, so the real states at the Fermi level may be quite different."], "structure": {"cell": {"a": 3.773, "c": 3.978}, "sites": [["U", "1a", 0, 0, 0], ["Ni", "2e", 0, 0.5, 0.5], ["Ru", "1c", 0.5, 0.5, 0]], "relaxed_in": "r²SCAN", "starting_structure": "a calculated one from the Alexandria database"}, "values": {"plasma_frequency_eV": 2.12, "rms_fermi_velocity_1e5_m_per_s": 2.42, "resistivity_times_mean_free_path_1e-16_ohm_m2": 30.3}, "ground_state": {"method": "r²SCAN", "program": "dft", "energy_above_hull_meV_per_atom": 0, "magnetic_order": "none"}, "notes_on_the_results": {"notes": ["On their own k-mesh, these sums have 0.42 states per eV and atom at the Fermi level.", "The resistivity times λ is 32.7 × 10⁻¹⁶ Ω m² in the ab plane and 26.4 along c, with a harmonic mean of 30.3.", "The remaining notes are on the crystal's structure and ground state.", "Spin–orbit coupling takes the ground state's density of states at the Fermi level from 0.42 to 0.33 per eV per atom."]}, "run_times": {"this_property": ["r²SCAN single point with band energies, 5 runs (4 atoms, 768 k-points): from 6 s (bands at 128 k-points) to 10 s (bands at 765 k-points) on 4 vCPUs (AMD EPYC), summing to 40 s.", "BoltzTraP2, band interpolation and Boltzmann transport, 3 runs (4 atoms, 9 bands): from 8 s (128 irreducible k-points) to 13 s (322 irreducible k-points) on 4 vCPUs (AMD EPYC), summing to 33 s.", "Together these used 4.9 vCPU-minutes."]}}